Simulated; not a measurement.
{"formula": "Ce6Si4S17", "space_group": "P-1", "property": "a calculation that gave no result", "of": "the gap and the moments in a hybrid functional", "method": {"name": "a hybrid functional, starting from the crystal as relaxed in r²SCAN", "program": "dft", "settings": {"hybrid": "r2SCAN0"}, "in_general": "Bands and any moments are made self-consistent in the hybrid from the ground state's magnetic order, with atoms held and without spin–orbit coupling. The less a crystal screens, the more exact exchange it needs. In our tests against 125 nonmagnetic solids' measured gaps, HSE06 was mostly nearer where PBE0 gave under 5 eV, which averaged 0.5 too wide. PBE0 was nearer above. Beyond 6.5 eV both fell short. The DFT code gives the levels and the moments, and our own scripts find the band edges among them."}, "notes": ["Its times may leave out other runs that it had begun."], "structure": {"cell": {"a": 9.004, "b": 10.058, "c": 14.372, "alpha": 82.14, "beta": 86.82, "gamma": 89.3}, "sites": [["Ce", "2i", 0.0209, 0.2692, 0.4591], ["Ce", "2i", 0.0826, 0.5804, 0.1668], ["Ce", "2i", 0.1057, 0.8827, 0.8176], ["Ce", "2i", 0.3311, 0.9124, 0.342], ["Ce", "2i", 0.3686, 0.5671, 0.6759], ["Ce", "2i", 0.4472, 0.2376, 0.0009], ["Si", "2i", 0.231, 0.9384, 0.0985], ["Si", "2i", 0.2488, -0.0021, 0.5842], ["Si", "2i", 0.2513, 0.5589, 0.9241], ["Si", "2i", 0.2741, 0.5586, 0.3938], ["S", "2i", 0.0101, 0.8737, 0.1141], ["S", "2i", 0.0152, 0.9934, 0.6232], ["S", "2i", 0.0424, 0.6474, 0.9524], ["S", "2i", 0.0696, 0.6445, 0.7219], ["S", "2i", 0.1063, 0.7003, 0.3456], ["S", "2i", 0.1861, 0.4819, 0.5314], ["S", "2i", 0.2482, 0.1133, 0.1667], ["S", "2i", 0.2568, 0.3858, 0.8521], ["S", "2i", 0.2945, 0.8072, 0.5408], ["S", "2i", 0.2983, 0.4112, 0.3039], ["S", "2i", 0.3084, 0.1316, 0.4632], ["S", "2i", 0.3212, 0.9814, 0.9572], ["S", "2i", 0.3395, 0.4999, 0.0569], ["S", "2i", 0.3557, 0.0256, 0.7061], ["S", "2i", 0.3666, 0.7839, 0.1657], ["S", "2i", 0.3833, 0.7097, 0.8402], ["S", "2i", 0.4809, 0.6539, 0.3943]], "relaxed_in": "r²SCAN", "starting_structure": "a measured one from the Crystallography Open Database"}, "notes_on_the_results": {"notes": ["The electrons did not reach self-consistency."]}, "run_times": {"this_calculation": ["r²SCAN0 single point, with its SCF unconverged, 4 runs (54 atoms, 4 k-points, spin-polarised): 4.5 to 32 min each on 32 vCPUs, summing to 55 min.", "PBEsol+U single point, with its SCF unconverged, 2 runs (54 atoms, 4 k-points, spin-polarised): 7.7 to 25 min each on 16 vCPUs (AMD EPYC).", "PBEsol+U single point, 2 runs (54 atoms, 4 k-points, spin-polarised): 43 s to 25 min each on 16 vCPUs (AMD EPYC).", "PBEsol+U search for the lowest filling of the orbitals (54 atoms, 4 k-points, spin-polarised, light settings): 17 min on 16 vCPUs (AMD EPYC).", "Together these used 49 vCPU-hours."]}}